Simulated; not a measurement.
{"formula": "Hf5Si3", "space_group": "P6_3/mcm", "property": "surface energy and work function", "of": {"face": "(0 0 0 1)", "termination": "half a plane of Hf, with Hf3Si3 at 1.37 Å beneath it as cut"}, "method": {"name": "r²SCAN on a slab", "program": "dft", "known_error": "In our r²SCAN tests, work functions were 0.2 eV too low on average and up to 0.7 (37 faces of 16 crystals), and five elements' mean surface energies within 21% of measurement; compounds' are untested."}, "notes": ["The surface stress is rough: in our test on one face of a metal, it went from 0.8 to 1.9 N/m with the mesh and the thickness.", "The cut leaves half of one plane on each side, and a face that ends in a whole plane can have very different values.", "The cut breaks 26.1 Hf–Hf (2.74 to 3.39 Å) and 22.4 Hf–Si (2.79 to 2.95 Å) bonds per nm², for the two new faces together.", "The slab is bare and stoichiometric. A learned potential (PET-OMat) chose its cut and starting positions, from which r²SCAN relaxed it. A reconstruction may have been missed, and no other thickness was tried.", "The values leave out spin–orbit coupling."], "structure": {"cell": {"a": 7.863, "c": 5.479}, "sites": [["Hf", "4d", "1/3", "2/3", 0], ["Hf", "6g", 0.2529, 0, 0.25], ["Si", "6g", 0.6096, 0, 0.25]], "relaxed_in": "r²SCAN", "starting_structure": "a calculated one from the Materials Project", "slab": {"atoms": 64, "thickness_A": 11.0, "surface_cell": {"a": 7.86, "b": 13.62, "gamma": 90.0}}}, "values": {"surface_energy_J_per_m2": 2.05, "work_function_eV": 3.41, "tensile_surface_stress_averaged_over_directions_N_per_m": 2.0, "outer_atoms_move_out_from_slab_middle_A": {"Hf": -0.03}}, "ground_state": {"method": "r²SCAN", "program": "dft", "energy_above_hull_meV_per_atom": 38, "magnetic_order": "none"}, "notes_on_the_results": {"notes": ["Another cut of this face gives 2.05 J/m², as the mean of its two sides."]}, "run_times": {"this_property": ["The learned potential PET-OMat, first guess at the structure, which DFT may not use (16 atoms): 7 s on 4 vCPUs (Intel Xeon).", "The learned potential PET-OMat, screening and relaxations of candidate slabs, 3 runs (at most 112 atoms): from 68 s (1 face) to 2.7 min (11 faces) on 16 vCPUs (AMD EPYC), summing to 5.1 min.", "r²SCAN relaxation in a fixed cell, 2 runs (32 atoms, cell with vacuum, 5 steps): 1.7 min (25 k-points) and 2.2 min (35 k-points) on 4 vCPUs (AMD EPYC).", "r²SCAN relaxation in a fixed cell, 3 runs (cell with vacuum): from 79 s (48 atoms, 20 k-points, 5 steps) to 3.2 min (48 atoms, 20 k-points, 6 steps) on 16 vCPUs (AMD EPYC), summing to 6.4 min.", "r²SCAN single point, 5 runs: from 22 s (16 atoms, 588 k-points) to 12 min (32 atoms, 336 k-points) on 4 vCPUs, summing to 23 min.", "r²SCAN single point (64 atoms, 28 k-points, cell with vacuum): 5 s on one H100 GPU.", "r²SCAN single point, 3 runs (cell with vacuum): from 46 s (32 atoms, 70 k-points) to 2.8 min (48 atoms, 42 k-points) on 16 vCPUs, summing to 4.7 min.", "Together these used 6.1 vCPU-hours and 5 s of an H100.", "These runs were for 5 cuts of its faces together."]}}